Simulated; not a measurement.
{"material": "amorphous SiO₂/largely crystalline HfO₂ with an oxide layer of 75% Gd and 25% Ca", "family": "dipole layers between amorphous silica and largely crystalline hafnia", "design": {"dopant": "Gd", "codopant": "Ca", "share": 25}, "added_cations_1e14_per_cm2": {"Ca": 1.81, "Gd": 5.44}, "method": "Learned potentials made this structure. NEP89 quenched the two films, and PET-MAD relaxed them, and then, with every mass set to 25 u, melted the middle of the stack at 5000 K, held it at 3200 K for 4.5 ps, cooled it to 1400 K in 9 ps and then to 100 K, and relaxed it. r²SCAN in VASP at 420 eV (PAW, Γ point, dipole correction) then relaxed it for up to 12 steps, towards 0.12 eV/Å. Atoms tagged 0 stayed where the potentials put them, and those tagged 2 moved as one body. A threshold shift is the vacuum step of a blank, which is the same stack with a layer of HfO₂, less this stack's. The learned potential is poor for open 4f shells, so it melted Y in place of Gd, and only the DFT relaxation tells the two apart. There Gd is trivalent, with its 4f electrons held in the core, so their levels are left out of the gap. Our DFT code has no PAW file of Eu, Gd or Yb with 4f in the core, so VASP calculated these cells. The undoped ones are our DFT code's.", "check_against_measurements": "This method missed its check: for six elements, differences between mean shifts were 0.32 V off, where 0.25 was allowed and predicting no change gives 0.44. That supports a large change's direction, and not its size. The other quantities are unchecked. No measured shift was compared for Ca. Measured with Gd alone, in other stacks: about −0.35 V from a cap of unknown dose, though +0.11 V without the gate's silicon overlayer (Caraveo-Frescas et al., Applied Physics Letters, 2012).", "limits": "There is no silicon channel, gate metal or fixed charge, and the layer was put at the interface by hand. The potentials have no explicit long-range electrostatics. PET-MAD's energies favour large dipoles more than r²SCAN's do, so it probably exaggerates differences between layers. The slab's free faces can set its gap. The melt's height is fixed by an assumed volume for each oxide, which the added thickness mostly repeats.", "note": "This is one small glass. Its step scatters from glass to glass by 0.6 to 1.2 V, depending on the layer, so only the mean of many is a prediction. A state's shares are of its weight inside VASP's PAW spheres, and another division would give other shares.", "zero_of_the_shifts": "The blank only adds HfO₂ to HfO₂, which should shift nothing, yet its vacuum step lies 0.26 ± 0.05 V from that of the stack with no layer, for an unknown cause. So the zero of these shifts is unsure by about that much, and those from the blank were mostly more negative than the measured ones.", "threshold_shift_of_all_cells_V": {"mean": -0.67, "standard_error": 0.079, "cells": 127, "mean_from_the_stack_with_no_layer": -0.409}, "r2SCAN": {"vacuum_step_hafnia_less_silica_eV": -1.232, "slab_gap_eV": 4.08, "highest_filled_state_shares": {"O": 0.98, "Si": 0.01, "Hf": 0.0, "Ca": 0.01, "Gd": 0.0}, "lowest_empty_state_shares": {"O": 0.13, "Si": 0.0, "Hf": 0.86, "Ca": 0.0, "Gd": 0.01}, "threshold_shift_V": 0.685, "largest_force_left_eV_per_angstrom": 0.121, "dopants": {"Ca": {"effective_coordination_number": 4.38, "oxygen_bond_angstrom": 2.351, "share_of_its_oxygens_on_Si": 0.75, "share_of_its_oxygens_on_Hf": 0.38}, "Gd": {"effective_coordination_number": 5.45, "oxygen_bond_angstrom": 2.301, "share_of_its_oxygens_on_Si": 0.43, "share_of_its_oxygens_on_Hf": 0.71}}, "Si_O_Si_bridges": 40, "oxygens_on_one_Si": 16, "O_O_bonds": 0}, "structure_from_the_learned_potentials": {"cell_angstrom": [10.5, 10.5, 29.0], "elements": "O O Si Si O O O O O Si O O O Si Si Si O O Si O Si O O Si O Si O Si O O O O O O O Si Si O Si O Si Si Si O O O Si Si O Si O O O O Si O O Si O O O O O O Si O O O O O Si O Hf O O O O Hf Hf Hf O O O O O Hf O Hf O Hf O O O O Hf Hf O O Hf O O O Hf Hf Hf O O O O Hf O O Hf O O Hf Hf O O O O O O O O Hf O Hf O O O O Hf O O O Hf Hf O Hf O O Hf O O Ca O O O O Gd O O O Gd O Gd Gd O Ca Gd O Gd", "tags": "0101110001010011111010110011101101100000001000010100000110111011010100112212122211112121211122221212111212221122211211221221111211121221222112121111111111111111111", "positions_angstrom": [[4.548, 9.423, 6.197], [9.83, 3.501, 9.278], [1.286, 8.733, 8.806], [0.48, 2.434, 9.679], [5.333, 3.758, 15.036], [3.628, 0.513, 10.43], [8.358, 1.677, 8.367], [8.595, 7.397, 7.66], [8.01, 4.345, 7.472], [4.655, 6.161, 10.195], [7.079, 8.586, 5.707], [10.352, 1.36, 10.713], [4.397, 6.359, 8.584], [4.321, 5.8, 7.087], [5.458, 10.469, 13.842], [3.263, 0.144, 11.97], [8.978, 8.416, 10.237], [8.364, 7.706, 12.871], [9.488, 8.24, 11.79], [0.946, 1.65, 8.349], [9.339, 7.22, 9.117], [2.76, 8.645, 8.118], [5.954, 1.344, 9.609], [4.423, 3.229, 16.294], [8.089, 6.135, 5.481], [7.242, 4.876, 6.128], [6.819, 0.724, 14.033], [4.382, 1.737, 9.669], [4.322, 0.817, 12.997], [6.336, 0.711, 5.225], [3.176, 5.455, 10.714], [5.83, 5.315, 10.831], [6.229, 2.314, 7.264], [7.84, 3.394, 16.061], [2.795, 3.863, 12.72], [0.662, 1.818, 6.738], [0.393, 9.435, 6.131], [3.767, 2.085, 8.199], [6.037, 2.273, 5.667], [2.039, 2.406, 6.162], [8.977, 3.139, 7.936], [6.831, 1.205, 8.265], [0.563, 0.053, 11.327], [0.237, 0.528, 5.832], [6.647, 10.227, 7.644], [4.456, 2.57, 5.526], [3.451, 2.866, 6.782], [0.277, 9.463, 16.377], [1.895, 8.942, 5.689], [2.949, 3.885, 11.115], [9.952, 2.892, 6.653], [6.951, 3.549, 5.155], [3.434, 4.455, 7.064], [9.718, 8.455, 5.538], [8.378, 7.651, 6.073], [4.232, 3.015, 10.65], [1.647, 3.286, 10.371], [3.227, 8.516, 6.544], [10.064, 9.699, 12.249], [0.054, 7.029, 11.89], [1.753, 0.729, 12.286], [3.613, 6.975, 6.217], [4.052, 6.733, 13.235], [4.712, 7.673, 10.834], [6.135, 9.835, 6.147], [8.858, 5.876, 9.783], [0.512, 7.299, 8.982], [10.15, 8.343, 15.372], [0.296, 9.447, 7.744], [5.799, 5.492, 6.521], [4.445, 8.035, 12.397], [1.252, 9.606, 10.193], [1.476, 0.13, 22.315], [5.311, 8.884, 21.836], [7.299, 1.003, 17.671], [0.108, 0.134, 23.788], [6.593, 7.057, 20.274], [9.313, 1.88, 23.415], [1.476, 7.13, 22.314], [9.313, 8.878, 23.418], [1.766, 1.786, 18.23], [0.898, 8.743, 17.797], [4.029, 0.176, 19.252], [8.861, 7.961, 19.152], [5.356, 7.133, 23.794], [6.648, 4.997, 16.177], [8.168, 0.13, 23.844], [2.395, 7.302, 18.356], [2.588, 1.88, 22.031], [8.173, 5.855, 19.53], [4.295, 3.217, 19.677], [6.099, 8.726, 18.098], [0.109, 7.133, 23.788], [8.168, 3.631, 23.842], [4.06, 8.879, 23.419], [6.725, 7.13, 22.32], [6.202, 6.836, 15.309], [0.061, 5.386, 21.831], [5.42, 8.424, 16.228], [7.836, 1.88, 22.032], [0.523, 4.143, 15.966], [9.524, 10.321, 16.959], [8.324, 7.672, 14.905], [1.476, 3.63, 22.314], [5.094, 9.003, 19.794], [8.167, 7.129, 23.845], [5.356, 0.132, 23.793], [7.837, 5.381, 22.031], [2.998, 2.651, 15.723], [2.954, 1.865, 19.84], [7.839, 8.88, 22.032], [5.357, 3.632, 23.794], [4.06, 5.38, 23.42], [1.389, 3.271, 20.185], [4.85, 1.955, 17.227], [4.061, 1.879, 23.421], [7.911, 9.76, 18.252], [3.996, 7.307, 19.541], [0.062, 8.884, 21.832], [5.31, 5.385, 21.837], [6.935, 5.712, 18.041], [0.108, 3.632, 23.786], [2.916, 3.631, 23.842], [9.303, 0.058, 19.624], [0.107, 4.525, 13.219], [10.5, 1.68, 19.674], [6.957, 3.973, 20.084], [6.725, 0.129, 22.321], [6.642, 10.41, 20.089], [4.83, 4.538, 17.252], [9.801, 2.191, 14.525], [2.916, 0.13, 23.843], [9.278, 4.156, 14.786], [0.061, 1.885, 21.829], [2.589, 8.88, 22.028], [1.388, 0.149, 20.242], [9.312, 5.38, 23.416], [6.724, 3.631, 22.32], [5.31, 1.886, 21.836], [0.663, 4.166, 17.946], [1.352, 7.426, 20.109], [2.915, 7.13, 23.841], [0.011, 8.878, 19.749], [2.588, 5.38, 22.03], [7.43, 9.097, 16.032], [5.463, 4.72, 12.96], [2.293, 5.419, 18.056], [9.694, 2.812, 18.395], [5.593, 8.98, 13.119], [7.774, 4.677, 13.443], [3.16, 0.466, 16.858], [1.405, 10.408, 15.735], [3.152, 9.063, 12.291], [9.903, 5.46, 18.685], [8.167, 1.22, 15.636], [4.762, 10.104, 15.309], [6.162, 1.999, 19.185], [1.418, 2.726, 14.203], [8.609, 5.921, 15.726], [1.862, 6.13, 12.796], [5.044, 5.288, 19.474], [3.581, 8.429, 17.07], [9.026, 5.309, 11.788]]}, "structure_after_r2SCAN": {"cell_angstrom": [10.5, 10.5, 29.0], "elements": "O O Si Si O O O O O Si O O O Si Si Si O O Si O Si O O Si O Si O Si O O O O O O O Si Si O Si O Si Si Si O O O Si Si O Si O O O O Si O O Si O O O O O O Si O O O O O Si O Hf O O O O Hf Hf Hf O O O O O Hf O Hf O Hf O O O O Hf Hf O O Hf O O O Hf Hf Hf O O O O Hf O O Hf O O Hf Hf O O O O O O O O Hf O Hf O O O O Hf O O O Hf Hf O Hf O O Hf O O Ca O O O O Gd O O O Gd O Gd Gd O Ca Gd O Gd", "tags": "0101110001010011111010110011101101100000001000010100000110111011010100112212122211112121211122221212111212221122211211221221111211121221222112121111111111111111111", "positions_angstrom": [[4.548, 9.423, 6.197], [9.825, 3.479, 9.298], [1.286, 8.733, 8.806], [0.475, 2.405, 9.697], [5.456, 3.469, 14.794], [3.616, 0.467, 10.365], [8.358, 1.677, 8.367], [8.595, 7.397, 7.66], [8.01, 4.345, 7.472], [4.68, 6.104, 10.163], [7.079, 8.586, 5.707], [10.336, 1.317, 10.716], [4.397, 6.359, 8.584], [4.321, 5.8, 7.087], [5.539, 10.379, 13.684], [3.269, 0.072, 11.897], [8.996, 8.4, 10.208], [8.372, 7.535, 12.752], [9.511, 8.148, 11.744], [0.946, 1.65, 8.349], [9.346, 7.206, 9.097], [2.76, 8.645, 8.118], [5.958, 1.34, 9.61], [4.562, 2.933, 16.058], [8.089, 6.135, 5.481], [7.242, 4.876, 6.128], [6.916, 0.613, 13.772], [4.382, 1.714, 9.655], [4.346, 0.725, 12.914], [6.336, 0.711, 5.225], [3.197, 5.424, 10.666], [5.862, 5.246, 10.776], [6.229, 2.314, 7.264], [7.955, 3.118, 15.895], [2.871, 3.888, 12.713], [0.662, 1.818, 6.738], [0.393, 9.435, 6.131], [3.767, 2.085, 8.199], [6.037, 2.273, 5.667], [2.039, 2.406, 6.162], [8.977, 3.139, 7.936], [6.831, 1.205, 8.265], [0.542, 0.004, 11.329], [0.237, 0.528, 5.832], [6.647, 10.227, 7.644], [4.456, 2.57, 5.526], [3.451, 2.866, 6.782], [0.4, 9.13, 16.104], [1.895, 8.942, 5.689], [2.96, 3.875, 11.107], [9.952, 2.892, 6.653], [6.951, 3.549, 5.155], [3.434, 4.455, 7.064], [9.718, 8.455, 5.538], [8.378, 7.651, 6.073], [4.217, 2.977, 10.641], [1.628, 3.243, 10.431], [3.227, 8.516, 6.544], [10.072, 9.61, 12.247], [0.093, 6.947, 11.82], [1.769, 0.666, 12.255], [3.613, 6.975, 6.217], [4.057, 6.714, 13.223], [4.75, 7.609, 10.788], [6.135, 9.835, 6.147], [8.851, 5.859, 9.737], [0.512, 7.299, 8.982], [10.282, 7.985, 15.118], [0.296, 9.447, 7.744], [5.799, 5.492, 6.521], [4.447, 7.977, 12.325], [1.255, 9.596, 10.187], [1.55, -0.152, 22.028], [5.384, 8.602, 21.549], [7.448, 0.684, 17.426], [0.181, -0.148, 23.501], [6.679, 6.819, 19.996], [9.386, 1.598, 23.128], [1.549, 6.848, 22.027], [9.386, 8.596, 23.131], [1.844, 1.478, 17.996], [1.034, 8.454, 17.538], [4.124, -0.119, 19.004], [8.966, 7.67, 18.874], [5.43, 6.851, 23.507], [6.772, 4.704, 15.936], [8.241, -0.152, 23.556], [2.509, 7.024, 18.102], [2.661, 1.598, 21.744], [8.233, 5.589, 19.278], [4.345, 2.914, 19.396], [6.167, 8.466, 17.786], [0.182, 6.851, 23.501], [8.241, 3.348, 23.555], [4.134, 8.597, 23.132], [6.798, 6.848, 22.033], [6.314, 6.545, 15.068], [0.134, 5.104, 21.544], [5.508, 8.163, 15.919], [7.909, 1.598, 21.745], [0.681, 3.908, 15.851], [9.642, 9.972, 16.691], [8.415, 7.313, 14.759], [1.549, 3.348, 22.027], [5.226, 8.723, 19.518], [8.241, 6.847, 23.558], [5.43, -0.15, 23.506], [7.91, 5.099, 21.744], [3.132, 2.343, 15.534], [3.039, 1.558, 19.593], [7.912, 8.597, 21.745], [5.43, 3.35, 23.507], [4.133, 5.098, 23.133], [1.464, 2.991, 19.902], [5.009, 1.673, 16.99], [4.134, 1.597, 23.134], [8.016, 9.433, 17.955], [4.084, 7.085, 19.276], [0.135, 8.602, 21.544], [5.383, 5.103, 21.55], [7.006, 5.42, 17.811], [0.181, 3.349, 23.499], [2.989, 3.349, 23.555], [9.41, -0.254, 19.322], [0.153, 4.439, 13.156], [10.587, 1.356, 19.39], [7.032, 3.699, 19.838], [6.799, -0.153, 22.034], [6.747, 10.107, 19.831], [4.941, 4.26, 16.984], [9.926, 2.031, 14.325], [2.989, -0.152, 23.556], [9.44, 3.963, 14.748], [0.134, 1.603, 21.542], [2.663, 8.598, 21.741], [1.471, -0.148, 19.978], [9.386, 5.098, 23.129], [6.798, 3.348, 22.033], [5.383, 1.603, 21.549], [0.784, 3.906, 17.844], [1.449, 7.151, 19.841], [2.988, 6.848, 23.554], [0.112, 8.585, 19.477], [2.661, 5.098, 21.743], [7.548, 8.798, 15.77], [5.494, 4.762, 12.935], [2.433, 5.138, 17.887], [9.808, 2.525, 18.141], [5.64, 8.889, 12.977], [7.829, 4.665, 13.525], [3.252, 0.171, 16.642], [1.515, 10.077, 15.447], [3.154, 8.996, 12.214], [9.987, 5.178, 18.49], [8.318, 0.957, 15.385], [4.918, 9.94, 15.159], [6.275, 1.711, 18.925], [1.545, 2.537, 14.031], [8.749, 5.664, 15.744], [1.833, 6.097, 12.908], [5.081, 5.007, 19.19], [3.694, 8.056, 16.742], [9.041, 5.168, 11.722]]}, "run_times": ["melt and quench of 2 cells with the learned potential PET-MAD, 64 runs (163 atoms): 2,271 to 5,568 s each on 4 vCPUs (AMD EPYC, Intel Xeon).", "r²SCAN relaxation in VASP, 127 runs (163 atoms): 936 to 10,244 s each on 16 vCPUs (AMD EPYC, Intel Xeon).", "HSE06 single point in VASP, 4 runs (163 atoms): 1,462 to 2,427 s each on 16 vCPUs (AMD EPYC, Intel Xeon)."]}